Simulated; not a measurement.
{"formula": "Pr2NiO4", "space_group": "I4/mmm", "property": "band gap and magnetic moments under pressure", "method": {"name": "r²SCAN+U (U = 2.4 eV on Ni), from cells of slightly less and more volume with the shape and atoms relaxed, at 0 K", "program": "our DFT code", "known_error": "In our tests of r²SCAN on nine mostly stiff crystals without moments, the gap's dE/d ln V was on average 1.0 eV from the measured one and its dE/dP 7 meV per GPa, though a soft crystal's error per GPa can be many times that, and those tests say nothing of a magnet's slopes; none of those tests used our PAW files with 4f in the core."}, "notes": ["With 4f held in the core, the band edges are those of the other electrons, and the real crystal may have a 4f level between them.", "The remaining notes are on the crystal's structure and ground state.", "A real form can lie above another if it is made at high pressure or temperature. DFT can also misrank two forms, as r²SCAN puts rutile above anatase, and hcp Co above bcc.", "Pr is calculated as trivalent, with its 4f electrons held in the core, so their moment and levels are left out. Its PAW file is pslibrary's, regenerated with an added f projector that was set by agreement with VASP.", "Pr's filled 4f level can really lie above the anions' bands, and narrow the gap greatly.", "In our tests on oxides of divalent Mn or Ni, the gap in r²SCAN with a U was mostly too narrow, by up to 1.8 eV.", "r²SCAN+U can choose the wrong magnetic order, or give one to a crystal that really has none."], "caution": "The crystal's structure or ground state is in some doubt; see the notes after the results.", "structure": {"cell": {"a": 3.849, "c": 12.441}, "sites": [["Pr", "4e", 0, 0, 0.3645], ["Ni", "2a", 0, 0, 0], ["O", "4c", 0, 0.5, 0], ["O", "4e", 0, 0, 0.1767]], "relaxed_in": "r²SCAN+U (U = 2.4 eV on Ni)", "starting_structure": "a calculated one from the Materials Project"}, "values": {"gap_slope_with_pressure_meV_per_GPa": -35.1, "gap_slope_with_log_volume_eV": 5.86, "least_direct_gap_slope_with_log_volume_eV": 4.64, "log_moment_slope_with_log_volume": 0.11, "hydrostatic_bulk_modulus_GPa": 167}, "ground_state": {"method": "r²SCAN+U", "program": "our DFT code", "energy_above_hull_meV_per_atom": 21, "band_gap_eV": 1.5, "magnetic_order_without_4f_moments": "antiferromagnetic"}, "notes_on_the_results": {"notes": ["With 2% less and more volume (steps of 0.02 in ln V), and the shape and atoms relaxed, in the same magnetic order, the pressure changes by +3.49 and −3.19 GPa, which is a bulk modulus of 167 GPa. Each 1% of volume changes a by 0.36% and c by 0.28%.", "The r²SCAN+U gap changes by −120 meV when squeezed and by +115 meV when stretched, so dE/d ln V is 5.86 eV and dE/dP is −35.1 meV per GPa.", "The least direct gap changes by −94 meV when squeezed and by +91 meV when stretched, so its dE/d ln V is 4.64 eV and its dE/dP is −27.8 meV per GPa.", "The integral of the spin density's size, which is 0.28 μB per atom, changes by −0.23% when squeezed and by +0.21% when stretched, so d ln m/d ln V is 0.11.", "The remaining notes are on the crystal's structure and ground state.", "Another structure of this formula, a measured one (COD 1006010) in space group Cmce, lies 8 meV per atom below the crystal."]}, "run_times": {"this_property": ["Our DFT code, r²SCAN+U relaxation in a fixed cell, 6 runs (14 atoms, 200 k-points, spin-polarised): from 11 s (1 step) to 23 s (3 steps) on 16 vCPUs (AMD EPYC), summing to 99 s.", "Our DFT code, r²SCAN+U single point with band energies, 3 runs (14 atoms, 200 k-points, bands at 47 k-points, spin-polarised): 12 to 16 s each on 16 vCPUs (AMD EPYC), summing to 43 s.", "Together these used 38 vCPU-minutes."]}}